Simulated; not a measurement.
{"formula": "Na2MgTe2", "space_group": "Ibam", "property": "Bader charges", "method": {"name": "r²SCAN+rVV10, with Bader's analysis of the density", "program": "our DFT code", "known_error": "In our tests on over 100 crystals, our DFT code's and VASP's mean charges of an element differed by 0.01 e in the median, and by about 0.3 e at most, in perchlorates, where our DFT code's match a calculation with all the electrons."}, "notes": ["A Bader charge is not an oxidation state: in a salt it's usually smaller, and in an alloy it also counts how the atoms share the space.", "Our own script averages the atoms' charges, and gives any maximum of the density on a bond between two like atoms of a non-metal or metalloid to those atoms.", "The values leave out spin–orbit coupling.", "The remaining notes are on the crystal's structure and ground state.", "The gap in r²SCAN+rVV10 is typically 20 to 30% too narrow, by our tests.", "With spin–orbit coupling a gap in r²SCAN+rVV10 is usually too narrow, so it needn't be nearer the real one than the gap without."], "structure": {"cell": {"a": 7.452, "b": 12.379, "c": 6.63}, "sites": [["Na", "8j", 0.1456, 0.3646, 0], ["Mg", "4a", 0, 0, 0.25], ["Te", "8j", 0.227, 0.1186, 0]], "relaxed_in": "r²SCAN+rVV10", "starting_structure": "a calculated one, made by putting other elements into a structure from the Materials Project or the Crystallography Open Database and relaxing it with the learned potential PET-OMat"}, "values": {"mean_charges_e": {"Na": 0.85, "Mg": 1.59, "Te": -1.65}, "mean_basin_volumes_Å3": {"Na": 11.1, "Mg": 7.1, "Te": 61.8}}, "ground_state": {"method": "r²SCAN+rVV10", "program": "our DFT code", "energy_above_hull_meV_per_atom": 15, "magnetic_order": "none"}, "run_times": {"this_property": ["Our DFT code, r²SCAN+rVV10 single point with Bader charges (10 atoms, 135 k-points): 26 s on 4 vCPUs (Intel Xeon)."]}}